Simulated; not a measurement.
{"formula": "Y2CoSn3", "space_group": "Cm", "property": "magnetic ground state among collinear orders", "method": {"name": "r²SCAN", "program": "dft", "known_error": "On metals of V to Ni other than oxides and halides in our tests, it told rightly whether a magnet has a net moment or is an antiferromagnet in 82 of 96, made strong magnets' net moments 14% too large on average, and gave moments to 13 of 22 that have no magnetic order. Its competing phases and elements may have used any of our builds. Put on one zero, their energies agreed within 0.13 meV per atom in nine of ten, but about one magnetic run in fifty ended in another state."}, "notes": ["The moments are spins alone, and a site's is that within a sphere whose radius is about 0.4 of its atom's shortest bond.", "A label such as Y2 counts that element's sites, in the structure's order.", "The values with spin–orbit coupling rest on a further run, with no atom moved and the spins started along c. All the others leave it out.", "r²SCAN puts the magnetic metals Cr, Fe and Co too low in energy beside many of their compounds, so one that has been made can seem unstable, most of all where that element is among its competing phases.", "Plain r²SCAN's moments in the antiferromagnetic metals that we tested were about right where the measured ones are large, but 1 to 2 μB too high where those are about 2 μB or less. Plain r²SCAN also gives moments, small or large, to many metals that have no magnetic order."], "caution": "Some of these results are doubtful; see the notes after them.", "values": {"magnetic_order": "antiferromagnetic", "kind_of_order_is_decided_in_this_method": true, "net_moment_μB_per_formula_unit": 0.0, "site_moments_μB": {"Y2": [0.04, -0.04], "Co": [1.09, -1.09]}, "with_spin_orbit": {"sizes_of_spin_moments_μB": {"Co": 1.1}}, "without_it_on_the_same_k_points": {"sizes_of_spin_moments_μB": {"Co": 1.1}}, "list_of_orders": [{"order": "the ground state's order (spins opposed in all of the Co–Co pairs at 4.57 Å, half at 5.92 Å and all at 7.27 Å)", "energy_meV_per_magnetic_atom": -11.6}, {"order": "spins opposed in all of the Co–Co pairs at 4.57 Å, half at 5.92 Å and none at 7.27 Å", "energy_meV_per_magnetic_atom": -11.1}, {"order": "spins opposed in none of the Co–Co pairs at 4.57 Å, all at 5.92 Å and all at 7.27 Å", "energy_meV_per_magnetic_atom": -11.0}, {"order": "spins opposed in all of the Co–Co pairs at 4.57 Å, half at 5.92 Å and half at 7.27 Å", "energy_meV_per_magnetic_atom": -9.5}, {"order": "parallel spins", "energy_meV_per_magnetic_atom": 0}]}, "structure": {"cell": {"a": 10.975, "b": 4.546, "c": 7.25, "beta": 129.41}, "sites": [["Y", "2a", 0, 0, 0], ["Y", "2a", 0.1272, 0, 0.6022], ["Co", "2a", 0.3751, 0, 0.558], ["Sn", "2a", 0.3899, 0, 0.2083], ["Sn", "2a", 0.661, 0, 0.9183], ["Sn", "2a", 0.7509, 0, 0.4259]], "relaxed_in": "r²SCAN", "starting_structure": "a calculated one from the Alexandria database"}, "ground_state": {"method": "r²SCAN", "program": "dft", "energy_above_hull_meV_per_atom": 120}, "notes_on_the_results": {"notes": ["By their coarse meshes of k-points, the list's energies can be several meV off.", "Spins are opposed in all of the Co–Co pairs at 4.55 Å and in half at 5.94 Å. The spins form alternating (1 1 −1) layers, 3.9 Å apart.", "This is the lowest state found from nine collinear starts. The list's distances and energies, per Co, are from rougher runs with fewer k-points, on the structure relaxed from parallel spins. With the two compared states relaxed and with the full k-points, this state lies 12.4 meV per Co below parallel spins. The list leaves out further states, from −8.9 up.", "In its magnetic order, a distortion strains the crystal by up to 0.3%, which is averaged out in the structure that is given."]}}